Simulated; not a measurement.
{"formula": "LaAgOSe", "space_group": "P4/nmm", "property": "elastic stiffness", "method": {"name": "r²SCAN, from the stresses under strains of about 1% with the atoms relaxed, at 0 K", "program": "dft", "known_error": "In our tests of r²SCAN on semiconductors and insulators without moments, the bulk modulus was typically 6% from the measured one (167 crystals), and the shear modulus 4%, mostly too high (57)."}, "notes": ["The constants are the independent ones, in Voigt's notation, with x along a and y in the plane of a and b.", "The first three moduli are a polycrystal's, as Hill's means of Reuss's and Voigt's bounds, and they give the sound speeds and the Debye temperature. The hydrostatic bulk modulus is a single crystal's, in the limit of zero pressure. The minimum conductivity is Cahill's estimate of what vibrations alone would carry in the same solid fully disordered, at high temperature, and isn't the crystal's.", "An elastically stable crystal can still have unstable vibrations.", "The remaining notes are on the crystal's structure and ground state.", "r²SCAN puts Cu's and Ag's filled d levels too high, so such a compound's gap is typically 0.6 to 1.1 eV too narrow, and can close."], "structure": {"origin_choice": 2, "cell": {"a": 4.129, "c": 9.422}, "sites": [["Ag", "2a", 0.75, 0.25, 0], ["La", "2c", 0.25, 0.25, 0.3718], ["O", "2b", 0.75, 0.25, 0.5], ["Se", "2c", 0.25, 0.25, 0.8036]], "relaxed_in": "r²SCAN", "starting_structure": "a calculated one, made by putting other elements into a structure from the Materials Project or the Crystallography Open Database and relaxing it with the learned potential PET-OMat"}, "values": {"bulk_modulus_GPa": 74.0, "shear_modulus_GPa": 36.2, "young_modulus_GPa": 93.4, "poisson_ratio": 0.29, "elastically_stable": true, "elastic_constants_GPa": {"C11": 146, "C12": 53.2, "C13": 50.4, "C33": 87.8, "C44": 32.3, "C66": 46.7}, "density_g_per_cm3": 7.07, "hydrostatic_bulk_modulus_GPa": 71.6, "bulk_modulus_bounds_GPa": [71.6, 76.4], "shear_modulus_bounds_GPa": [35.2, 37.3], "universal_anisotropy_index": 0.37, "bulk_over_shear_modulus": 2.04, "young_moduli_along_x_y_z_GPa": [112, 112, 62.3], "linear_compressibilities_along_x_y_z_per_TPa": [3.02, 3.02, 7.92], "longitudinal_sound_speed_km_per_s": 4.16, "transverse_sound_speed_km_per_s": 2.26, "mean_sound_speed_km_per_s": 2.53, "debye_temperature_K": 277, "minimum_lattice_thermal_conductivity_W_per_m_K": 0.65}, "ground_state": {"method": "r²SCAN", "program": "dft", "energy_above_hull_meV_per_atom": 0, "magnetic_order": "none"}, "run_times": {"this_property": ["r²SCAN relaxation in a fixed cell for the elastic constants, 2 runs (8 atoms, 147 k-points, 4 steps): 13 to 22 s each on 16 vCPUs (AMD EPYC).", "r²SCAN relaxation in a fixed cell for the elastic constants, 3 runs (8 atoms, 147 k-points): from 11 s (1 step) to 24 s (3 steps) on 4 vCPUs (AMD EPYC), summing to 54 s.", "Together these used 13 vCPU-minutes."]}}